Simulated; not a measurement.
{"material": "NbCr₂ on Ge(001)", "family": "metallic compounds on silicon and germanium", "design": {"semiconductor": "Ge", "face": "(001)", "contact": "NbCr2"}, "name": "NbCr₂ on Ge(001)", "semiconductor": "Ge", "semiconductor_face": "(001)", "contact": "NbCr2", "contact_structure": "relaxed from COD 1524739", "contact_space_group": "Fd-3m", "spin": "none, so any magnetic order is left out", "terminating_element": null, "segregated_element": null, "method": "Periodic cells of alternating semiconductor and contact, each with two interfaces and its own orientation of the contact, which takes the strain. The learned potential PET-MAD chose each cell's endings and arrangement. Our DFT code then relaxed all but the semiconductor's middle in r²SCAN (PAW, 480 eV). A barrier joins r²SCAN's Fermi level to the bulk's HSE06 band edges through the electrostatic potential in that middle, with spin–orbit coupling in the valence edge. It and the interface energy are means of the cell's two interfaces. The interface energy is against the bulk semiconductor and the strained contact, whose strain energy is the learned potential's, at the chemical potentials given, which are in the middle of any range that is left free, and against the pure element for any added atoms. That with no reservoir has each cell at the potentials that favour it least, of those that the two crystals allow. A relaxation has settled once its forces are under 0.12 eV/Å and the next step promises under 0.03 eV, or once they are under 0.35 eV/Å and two steps have gained under 0.03 eV.", "check_against_measurements": {"summary": "This method failed its comparison with measurements on such contacts. Against published barriers of 12 compound contacts on Si and Ge, half of them sputtered nitrides and most with one reading, it was 0.30 eV off (root mean square). The difference between two contacts was 0.36 eV off, which is worse than the 0.26 eV of predicting none, and had the right sign in only 7 of 18 pairs that differ by 0.2 eV or more. Three of the nitrides, including the worst miss, had an amorphous layer at the interface, which the calculation lacks, but it fails without them too. SiGe and interface energies are unchecked. So these values are this method's, and aren't known to be a real contact's.", "properties": {}}, "known_limit": "In the comparison with measurements, six of the seven contacts on Ge whose electron barriers were calculated under 0.35 eV measure 0.49 to 0.60 eV. So a low calculated electron barrier on Ge, or a high one for holes, is probably not a real contact's.", "notes": ["every interface is clean and at 0 K; the search lets the outer 3 to 4 Å of each crystal mix, which for a reactive metal can take up most or all of the contact, as that may be only 11 Å thick", "the search is short and can miss the lowest arrangement, and the barriers have no image lowering or band bending", "the k-mesh is shifted to leave out the zone's centre, so states at a band's very edge aren't sampled; a negative barrier means that the Fermi level lies in the band, and its size is rough", "VASP supplied the band edges' small steps from the k-mesh to the true extrema, and the spin–orbit shift"], "caution": "Some of these results are doubtful; see the notes after them.", "electron_barrier_eV": 0.44, "hole_barrier_eV": 0.22, "hse06_band_gap_eV": 0.65, "interface_energy_J_per_m2": 0.69, "interface_energy_with_no_reservoir_J_per_m2": 0.71, "values_are": "means over the cells", "cells_without_a_result": 0, "barrier_standard_error_eV": 0.17, "barrier_standard_error_is": "from the difference between a cell's two interfaces", "chemical_potentials_against_the_elements_eV": {"Ge": 0.0, "Nb": -0.04, "Cr": -0.02}, "cells": [{"contact_face": "(111)", "contact_strains_percent": [-1.5, -5.2], "area_angstrom2": 96.6, "formula": "Cr59Ge88Nb32", "electron_barrier_eV": 0.44, "hole_barrier_eV": 0.22, "interface_energy_J_per_m2": 0.63, "rough_electron_barriers_at_the_semiconductors_upper_and_lower_faces_from_the_field_in_its_middle_eV": [0.76, 0.11], "depth_of_the_deepest_atom_whose_bonding_differs_from_the_bulks_angstrom": 5.7, "k_mesh": [4, 2, 1], "largest_force_eV_per_angstrom": 0.082, "relaxation_settled": true, "thickest_mixed_layer_angstrom": 2.2, "contact_atoms": 91, "contact_atoms_over_3.6_angstrom_from_the_semiconductors": 45, "structure_from_the_learned_potential": {"lattice_angstrom": [[-8.027, 0.0, 0.0], [-4.013, -12.04, 0.0], [1.055, -5.003, 32.423]], "species": ["Nb", "Nb", "Nb", "Nb", "Nb", "Cr", "Cr", "Cr", "Cr", "Cr", "Cr", "Cr", "Cr", "Cr", "Cr", "Cr", "Cr", "Cr", "Cr", "Cr", "Nb", "Nb", "Nb", "Nb", "Nb", "Ge", "Ge", "Ge", "Ge", "Ge", "Ge", "Ge", "Ge", "Ge", "Nb", "Ge", "Ge", "Nb", "Ge", "Ge", "Ge", "Ge", "Ge", "Ge", "Ge", "Ge", "Ge", "Ge", "Ge", "Ge", "Ge", "Ge", "Ge", "Ge", "Ge", "Ge", "Ge", "Ge", "Ge", "Ge", "Ge", "Ge", "Ge", "Ge", "Ge", "Ge", "Ge", "Ge", "Ge", "Ge", "Ge", "Ge", "Ge", "Ge", "Ge", "Ge", "Ge", "Ge", "Ge", "Ge", "Ge", "Ge", "Ge", "Ge", "Ge", "Ge", "Ge", "Ge", "Ge", "Ge", "Ge", "Ge", "Ge", "Ge", "Ge", "Ge", "Ge", "Ge", "Ge", "Ge", "Ge", "Ge", "Ge", "Ge", "Ge", "Ge", "Ge", "Ge", "Ge", "Cr", "Ge", "Cr", "Ge", "Ge", "Cr", "Ge", "Ge", "Cr", "Ge", "Nb", "Nb", "Nb", "Nb", "Nb", "Cr", "Cr", "Cr", "Cr", "Cr", "Cr", "Cr", "Cr", "Cr", "Cr", "Cr", "Cr", "Cr", "Cr", "Cr", "Nb", "Nb", "Nb", "Nb", "Nb", "Cr", "Cr", "Cr", "Cr", "Cr", "Nb", "Nb", "Nb", "Nb", "Nb", "Cr", "Cr", "Cr", "Cr", "Cr", "Cr", "Cr", "Cr", "Cr", "Cr", "Cr", "Cr", "Cr", "Cr", "Cr", "Nb", "Nb", "Nb", "Nb", "Nb", "Cr", "Cr", "Cr", "Cr", "Cr"], "cartesian_positions_angstrom": [[-3.889, -10.736, -12.93], [-3.922, -1.09, -12.943], [-7.927, -3.534, -12.896], [-3.924, -5.931, -12.87], [-7.906, -8.316, -12.876], [-1.938, -2.307, -11.55], [-7.879, -1.108, -11.482], [-5.919, -11.906, -11.471], [-9.896, -9.503, -11.466], [-3.982, -3.51, -11.394], [-5.932, -2.313, -11.44], [-1.925, -4.736, -11.377], [-9.951, -7.106, -11.346], [-9.89, -11.931, -11.391], [-7.936, -5.904, -11.343], [-7.886, -10.725, -11.389], [-5.903, -9.562, -11.369], [-5.891, -7.168, -11.313], [-3.918, -8.347, -11.324], [-5.932, -4.721, -11.344], [-3.841, -10.774, -9.863], [-3.926, -1.092, -9.858], [-7.984, -3.473, -9.765], [-7.921, -8.288, -9.788], [-3.949, -5.93, -9.793], [-1.249, -1.072, -9.484], [-2.624, -3.453, -9.342], [-9.204, -10.649, -9.276], [-10.534, -8.396, -9.172], [-5.34, -8.513, -9.143], [-9.332, -5.892, -9.156], [-6.566, -1.082, -9.194], [-6.58, -5.931, -9.135], [-5.385, -3.454, -9.169], [-6.548, -10.871, -8.745], [-4.251, -11.762, -7.291], [-8.221, -4.067, -7.194], [-2.022, -2.014, -7.246], [-3.934, -4.116, -7.206], [-4.247, -0.195, -7.155], [-8.039, -8.14, -7.197], [-3.937, -7.967, -7.149], [-8.025, -6.081, -5.74], [-7.931, -1.906, -5.77], [-4.009, -6.02, -5.666], [-4.091, -2.129, -5.659], [-8.018, -10.122, -5.741], [-4.006, -9.961, -5.661], [-6.02, -10.033, -4.257], [-6.02, -6.02, -4.257], [-10.033, -10.033, -4.257], [-2.007, -6.02, -4.257], [-2.007, -2.007, -4.257], [-6.02, -2.007, -4.257], [-6.02, -8.027, -2.838], [-6.02, -4.013, -2.838], [-10.033, -8.027, -2.838], [-2.007, -4.013, -2.838], [-2.007, 0.0, -2.838], [-6.02, 0.0, -2.838], [-4.013, -12.04, -1.419], [-4.013, -8.027, -1.419], [-8.027, -12.04, -1.419], [-8.027, -8.027, -1.419], [-8.027, -4.013, -1.419], [-4.013, -4.013, -1.419], [-4.013, -10.033, 0.0], [-4.013, -6.02, 0.0], [-8.027, -10.033, 0.0], [-8.027, -6.02, 0.0], [-8.027, -2.007, 0.0], [-4.013, -2.007, 0.0], [-6.02, -2.007, 1.419], [-10.033, -10.033, 1.419], [-2.007, -2.007, 1.419], [-6.02, -10.033, 1.419], [-6.02, -6.02, 1.419], [-2.007, -6.02, 1.419], [-6.02, 0.0, 2.838], [-10.033, -8.027, 2.838], [-2.007, 0.0, 2.838], [-6.02, -8.027, 2.838], [-6.02, -4.013, 2.838], [-2.007, -4.013, 2.838], [-4.013, -4.013, 4.257], [-8.027, -12.04, 4.257], [-8.027, -4.013, 4.257], [-4.013, -12.04, 4.257], [-4.013, -8.027, 4.257], [-8.027, -8.027, 4.257], [-3.992, -1.974, 5.674], [-8.049, -10.044, 5.668], [-8.033, -1.995, 5.765], [-4.044, -10.058, 5.598], [-4.016, -6.02, 5.666], [-8.063, -6.021, 5.779], [-10.126, -10.127, 7.042], [-5.992, -10.072, 7.062], [-5.955, -1.998, 7.162], [-2.051, -1.923, 7.202], [-2.101, -5.994, 7.202], [-5.977, -6.011, 7.165], [-5.53, -8.073, 8.482], [-5.364, -4.001, 8.51], [-10.519, -8.102, 8.529], [-2.39, -3.923, 8.627], [-5.682, 0.022, 8.648], [-6.014, -11.936, 8.732], [-8.204, -9.191, 8.817], [-8.126, -11.051, 10.443], [-8.217, -6.077, 10.546], [-4.113, -8.456, 10.542], [-6.841, -3.47, 10.592], [-10.923, -10.829, 10.61], [-4.172, -3.744, 10.63], [-3.007, -6.097, 10.649], [-2.911, -1.418, 10.671], [-8.212, -1.246, 10.704], [-6.699, -8.701, 10.737], [-5.574, -6.097, 11.198], [-9.524, -8.521, 11.165], [-1.519, -3.699, 11.182], [-5.511, -1.213, 11.235], [-5.511, -11.009, 11.233], [-7.523, -7.304, 12.734], [-7.519, -4.917, 12.732], [-9.483, -10.903, 12.748], [-5.504, -3.687, 12.761], [-3.533, -7.339, 12.775], [-9.518, -6.116, 12.761], [-7.505, -0.074, 12.794], [-1.481, -1.316, 12.802], [-3.501, -0.083, 12.792], [-3.535, -4.903, 12.8], [-7.534, -9.779, 12.812], [-3.5, -9.693, 12.812], [-5.467, -8.533, 12.826], [-7.515, -2.472, 12.827], [-3.522, -2.531, 12.847], [-5.526, -6.106, 14.284], [-1.485, -3.716, 14.275], [-5.504, -1.274, 14.304], [-5.499, -10.944, 14.312], [-9.514, -8.517, 14.274], [-10.855, -10.928, 14.878], [-6.848, -8.522, 14.856], [-2.849, -6.117, 14.845], [-6.845, -3.695, 14.841], [-2.821, -1.304, 14.877], [-4.181, -8.524, 15.376], [-8.199, -6.112, 15.331], [-4.184, -3.703, 15.367], [-8.186, -1.292, 15.387], [-8.193, -10.93, 15.378], [-10.196, -9.722, 16.922], [-6.191, -7.328, 16.887], [-2.173, -4.909, 16.879], [-6.177, -2.485, 16.909], [-2.17, -0.09, 16.93], [-6.181, -0.088, 16.937], [-6.183, -9.739, 16.922], [-10.204, -7.313, 16.884], [-6.189, -4.896, 16.879], [-2.16, -2.501, 16.919], [-4.184, -10.928, 16.935], [-8.186, -8.525, 16.89], [-4.193, -6.113, 16.897], [-8.183, -3.696, 16.89], [-4.168, -1.29, 16.917], [-4.187, -8.523, 18.461], [-8.188, -6.11, 18.399], [-4.169, -3.693, 18.44], [-8.18, -1.289, 18.484], [-8.191, -10.927, 18.485], [-5.517, -1.283, 18.975], [-5.522, -10.935, 19.003], [-9.551, -8.525, 18.938], [-5.529, -6.107, 18.922], [-1.5, -3.692, 18.934]]}, "structure_relaxed_in_r2scan": {"lattice_angstrom": [[-8.027, 0.0, 0.0], [-4.013, -12.04, 0.0], [1.044, -5.041, 32.446]], "species": ["Nb", "Nb", "Nb", "Nb", "Nb", "Cr", "Cr", "Cr", "Cr", "Cr", "Cr", "Cr", "Cr", "Cr", "Cr", "Cr", "Cr", "Cr", "Cr", "Cr", "Nb", "Nb", "Nb", "Nb", "Nb", "Ge", "Ge", "Ge", "Ge", "Ge", "Ge", "Ge", "Ge", "Ge", "Nb", "Ge", "Ge", "Nb", "Ge", "Ge", "Ge", "Ge", "Ge", "Ge", "Ge", "Ge", "Ge", "Ge", "Ge", "Ge", "Ge", "Ge", "Ge", "Ge", "Ge", "Ge", "Ge", "Ge", "Ge", "Ge", "Ge", "Ge", "Ge", "Ge", "Ge", "Ge", "Ge", "Ge", "Ge", "Ge", "Ge", "Ge", "Ge", "Ge", "Ge", "Ge", "Ge", "Ge", "Ge", "Ge", "Ge", "Ge", "Ge", "Ge", "Ge", "Ge", "Ge", "Ge", "Ge", "Ge", "Ge", "Ge", "Ge", "Ge", "Ge", "Ge", "Ge", "Ge", "Ge", "Ge", "Ge", "Ge", "Ge", "Ge", "Ge", "Ge", "Ge", "Ge", "Ge", "Cr", "Ge", "Cr", "Ge", "Ge", "Cr", "Ge", "Ge", "Cr", "Ge", "Nb", "Nb", "Nb", "Nb", "Nb", "Cr", "Cr", "Cr", "Cr", "Cr", "Cr", "Cr", "Cr", "Cr", "Cr", "Cr", "Cr", "Cr", "Cr", "Cr", "Nb", "Nb", "Nb", "Nb", "Nb", "Cr", "Cr", "Cr", "Cr", "Cr", "Nb", "Nb", "Nb", "Nb", "Nb", "Cr", "Cr", "Cr", "Cr", "Cr", "Cr", "Cr", "Cr", "Cr", "Cr", "Cr", "Cr", "Cr", "Cr", "Cr", "Nb", "Nb", "Nb", "Nb", "Nb", "Cr", "Cr", "Cr", "Cr", "Cr"], "cartesian_positions_angstrom": [[-3.904, -10.685, -12.965], [-3.939, -1.052, -12.969], [-7.934, -3.482, -12.896], [-3.909, -5.874, -12.908], [-7.909, -8.269, -12.866], [-1.954, -2.267, -11.571], [-7.9, -1.052, -11.471], [-5.936, -11.85, -11.464], [-9.915, -9.466, -11.469], [-3.985, -3.454, -11.38], [-5.945, -2.267, -11.436], [-1.921, -4.705, -11.358], [-9.96, -7.066, -11.338], [-9.921, -11.875, -11.393], [-7.924, -5.857, -11.385], [-7.896, -10.677, -11.388], [-5.909, -9.496, -11.365], [-5.921, -7.093, -11.33], [-3.927, -8.284, -11.312], [-5.935, -4.665, -11.331], [-3.88, -10.715, -9.919], [-3.934, -1.032, -9.896], [-8.005, -3.419, -9.804], [-7.928, -8.256, -9.81], [-3.961, -5.881, -9.846], [-1.266, -1.055, -9.476], [-2.639, -3.4, -9.362], [-9.22, -10.605, -9.268], [-10.546, -8.363, -9.136], [-5.341, -8.429, -9.127], [-9.296, -5.887, -9.165], [-6.588, -1.034, -9.168], [-6.603, -5.876, -9.126], [-5.413, -3.382, -9.123], [-6.534, -10.817, -8.778], [-4.322, -11.752, -7.296], [-8.508, -4.279, -7.221], [-1.944, -2.083, -7.232], [-3.858, -4.17, -7.23], [-4.159, -0.179, -7.173], [-7.994, -8.163, -7.218], [-3.958, -7.988, -7.131], [-8.013, -6.136, -5.708], [-7.955, -1.807, -5.732], [-4.005, -6.033, -5.661], [-4.085, -2.128, -5.691], [-8.025, -10.138, -5.732], [-3.999, -9.976, -5.658], [-6.02, -10.033, -4.257], [-6.02, -6.02, -4.257], [-10.033, -10.033, -4.257], [-2.007, -6.02, -4.257], [-2.007, -2.007, -4.257], [-6.02, -2.007, -4.257], [-6.02, -8.027, -2.838], [-6.02, -4.013, -2.838], [-10.033, -8.027, -2.838], [-2.007, -4.013, -2.838], [-2.007, 0.0, -2.838], [-6.02, 0.0, -2.838], [-4.013, -12.04, -1.419], [-4.013, -8.027, -1.419], [-8.027, -12.04, -1.419], [-8.027, -8.027, -1.419], [-8.027, -4.013, -1.419], [-4.013, -4.013, -1.419], [-4.013, -10.033, 0.0], [-4.013, -6.02, 0.0], [-8.027, -10.033, 0.0], [-8.027, -6.02, 0.0], [-8.027, -2.007, 0.0], [-4.013, -2.007, 0.0], [-6.02, -2.007, 1.419], [-10.033, -10.033, 1.419], [-2.007, -2.007, 1.419], [-6.02, -10.033, 1.419], [-6.02, -6.02, 1.419], [-2.007, -6.02, 1.419], [-6.02, 0.0, 2.838], [-10.033, -8.027, 2.838], [-2.007, 0.0, 2.838], [-6.02, -8.027, 2.838], [-6.02, -4.013, 2.838], [-2.007, -4.013, 2.838], [-4.013, -4.013, 4.257], [-8.027, -12.04, 4.257], [-8.027, -4.013, 4.257], [-4.013, -12.04, 4.257], [-4.013, -8.027, 4.257], [-8.027, -8.027, 4.257], [-3.998, -1.977, 5.666], [-8.034, -10.047, 5.66], [-8.034, -1.996, 5.767], [-4.041, -10.062, 5.591], [-4.01, -6.027, 5.656], [-8.061, -6.013, 5.768], [-10.114, -10.152, 7.022], [-5.978, -10.088, 7.055], [-5.95, -2.03, 7.177], [-2.065, -1.927, 7.193], [-2.1, -6.009, 7.202], [-5.969, -6.01, 7.147], [-5.556, -8.072, 8.458], [-5.265, -4.034, 8.493], [-10.502, -8.121, 8.53], [-2.344, -3.94, 8.64], [-5.479, 0.021, 8.559], [-5.998, -11.951, 8.721], [-8.207, -9.131, 8.843], [-8.139, -11.078, 10.403], [-8.261, -6.062, 10.555], [-4.085, -8.426, 10.55], [-6.857, -3.398, 10.553], [-10.917, -10.855, 10.566], [-4.155, -3.75, 10.673], [-2.992, -6.099, 10.68], [-2.904, -1.414, 10.664], [-8.242, -1.142, 10.742], [-6.686, -8.661, 10.703], [-5.589, -6.052, 11.246], [-9.53, -8.529, 11.22], [-1.524, -3.693, 11.228], [-5.496, -1.186, 11.295], [-5.5, -11.0, 11.268], [-7.525, -7.299, 12.736], [-7.524, -4.899, 12.739], [-9.498, -10.909, 12.747], [-5.503, -3.667, 12.77], [-3.544, -7.326, 12.798], [-9.528, -6.101, 12.806], [-7.504, -0.069, 12.813], [-1.468, -1.296, 12.807], [-3.498, -0.062, 12.809], [-3.543, -4.883, 12.824], [-7.527, -9.756, 12.805], [-3.496, -9.686, 12.809], [-5.476, -8.513, 12.816], [-7.503, -2.477, 12.86], [-3.52, -2.498, 12.866], [-5.552, -6.087, 14.31], [-1.491, -3.695, 14.293], [-5.502, -1.256, 14.348], [-5.506, -10.926, 14.318], [-9.511, -8.504, 14.286], [-10.861, -10.917, 14.878], [-6.855, -8.501, 14.86], [-2.862, -6.106, 14.849], [-6.846, -3.681, 14.858], [-2.818, -1.292, 14.884], [-4.195, -8.515, 15.368], [-8.202, -6.096, 15.34], [-4.183, -3.684, 15.38], [-8.194, -1.276, 15.405], [-8.196, -10.908, 15.377], [-10.215, -9.704, 16.929], [-6.201, -7.322, 16.905], [-2.181, -4.898, 16.895], [-6.189, -2.464, 16.934], [-2.184, -0.074, 16.934], [-6.189, -0.077, 16.948], [-6.199, -9.732, 16.929], [-10.216, -7.299, 16.897], [-6.197, -4.873, 16.893], [-2.171, -2.488, 16.933], [-4.194, -10.915, 16.944], [-8.194, -8.509, 16.909], [-4.208, -6.102, 16.898], [-8.198, -3.677, 16.907], [-4.175, -1.283, 16.944], [-4.213, -8.519, 18.485], [-8.2, -6.097, 18.427], [-4.179, -3.682, 18.472], [-8.205, -1.275, 18.526], [-8.202, -10.914, 18.501], [-5.535, -1.27, 19.001], [-5.527, -10.914, 19.016], [-9.565, -8.509, 18.964], [-5.543, -6.086, 18.932], [-1.517, -3.697, 18.967]]}}, {"contact_face": "(110)", "contact_strains_percent": [0.5, -5.2], "area_angstrom2": 96.6, "formula": "Cr66Ge88Nb39", "electron_barrier_eV": 0.44, "hole_barrier_eV": 0.22, "interface_energy_J_per_m2": 0.76, "rough_electron_barriers_at_the_semiconductors_upper_and_lower_faces_from_the_field_in_its_middle_eV": [0.51, 0.36], "depth_of_the_deepest_atom_whose_bonding_differs_from_the_bulks_angstrom": 5.7, "k_mesh": [4, 2, 1], "largest_force_eV_per_angstrom": 0.059, "relaxation_settled": true, "thickest_mixed_layer_angstrom": 1.7, "contact_atoms": 105, "contact_atoms_over_3.6_angstrom_from_the_semiconductors": 66, "structure_from_the_learned_potential": {"lattice_angstrom": [[8.027, 0.0, 0.0], [0.0, 12.04, 0.0], [1.807, 0.288, 34.646]], "species": ["Cr", "Nb", "Nb", "Cr", "Cr", "Cr", "Cr", "Cr", "Nb", "Nb", "Nb", "Nb", "Cr", "Cr", "Cr", "Cr", "Cr", "Cr", "Cr", "Nb", "Nb", "Nb", "Nb", "Nb", "Nb", "Cr", "Cr", "Cr", "Cr", "Cr", "Ge", "Ge", "Ge", "Ge", "Ge", "Ge", "Ge", "Ge", "Ge", "Ge", "Nb", "Ge", "Ge", "Ge", "Ge", "Ge", "Ge", "Ge", "Ge", "Ge", "Ge", "Ge", "Ge", "Ge", "Ge", "Ge", "Ge", "Ge", "Ge", "Ge", "Ge", "Ge", "Ge", "Ge", "Ge", "Ge", "Ge", "Ge", "Ge", "Ge", "Ge", "Ge", "Ge", "Ge", "Ge", "Ge", "Ge", "Ge", "Ge", "Ge", "Ge", "Ge", "Ge", "Ge", "Ge", "Ge", "Ge", "Ge", "Ge", "Ge", "Ge", "Ge", "Ge", "Ge", "Ge", "Ge", "Ge", "Ge", "Ge", "Ge", "Ge", "Ge", "Ge", "Ge", "Ge", "Ge", "Ge", "Ge", "Ge", "Nb", "Nb", "Ge", "Ge", "Ge", "Ge", "Ge", "Ge", "Ge", "Ge", "Ge", "Ge", "Cr", "Cr", "Cr", "Cr", "Cr", "Nb", "Cr", "Nb", "Nb", "Nb", "Nb", "Nb", "Cr", "Cr", "Cr", "Cr", "Cr", "Cr", "Nb", "Nb", "Nb", "Nb", "Cr", "Nb", "Cr", "Nb", "Cr", "Cr", "Cr", "Cr", "Cr", "Cr", "Cr", "Cr", "Cr", "Cr", "Nb", "Nb", "Nb", "Cr", "Cr", "Cr", "Nb", "Nb", "Nb", "Cr", "Cr", "Cr", "Cr", "Cr", "Cr", "Cr", "Cr", "Cr", "Nb", "Nb", "Nb", "Cr", "Cr", "Cr", "Nb", "Nb", "Nb", "Cr", "Cr", "Cr", "Cr", "Cr", "Cr", "Cr", "Cr", "Cr"], "cartesian_positions_angstrom": [[4.178, 8.185, -13.714], [4.17, 0.653, -13.718], [4.18, 3.656, -13.711], [0.163, 2.156, -13.704], [6.855, 4.199, -13.703], [1.499, 0.116, -13.69], [5.515, 6.177, -13.693], [2.846, 10.181, -13.674], [1.501, 7.655, -13.662], [6.862, 8.716, -13.667], [6.853, 11.665, -13.656], [1.502, 4.69, -13.666], [2.145, 2.158, -12.496], [6.199, 2.157, -12.51], [3.489, 6.15, -12.461], [4.87, 10.215, -12.429], [7.538, 6.196, -12.423], [0.821, 10.17, -12.394], [4.162, 2.168, -11.302], [5.562, 7.733, -11.288], [2.802, 8.62, -11.262], [0.217, 3.72, -11.262], [8.136, 0.607, -11.254], [5.466, 4.61, -11.218], [2.898, 11.76, -11.201], [5.468, 0.138, -11.113], [2.865, 4.2, -11.13], [0.166, 8.179, -11.169], [1.517, 6.17, -10.987], [6.852, 10.193, -10.97], [6.386, 2.253, -10.054], [1.957, 2.098, -10.026], [3.811, 6.29, -9.984], [7.32, 6.097, -9.932], [1.054, 10.221, -9.897], [4.568, 10.021, -9.926], [1.897, 7.852, -8.78], [6.211, 11.83, -8.764], [1.844, 4.532, -8.766], [6.348, 8.287, -8.781], [4.188, 1.802, -8.747], [1.998, 0.043, -8.477], [5.955, 4.193, -8.496], [4.098, 7.947, -7.369], [3.843, 4.021, -7.134], [4.107, 11.874, -7.024], [7.992, 4.093, -7.125], [0.086, 8.092, -7.093], [8.022, 0.079, -7.076], [4.011, 1.965, -5.678], [4.014, 6.054, -5.72], [4.014, 9.837, -5.696], [-0.003, 2.088, -5.684], [-0.009, 6.072, -5.676], [0.022, 10.088, -5.675], [6.02, 10.033, -4.257], [6.02, 2.007, -4.257], [6.02, 6.02, -4.257], [2.007, 10.033, -4.257], [2.007, 2.007, -4.257], [2.007, 6.02, -4.257], [6.02, 12.04, -2.838], [6.02, 4.013, -2.838], [6.02, 8.027, -2.838], [2.007, 12.04, -2.838], [2.007, 4.013, -2.838], [2.007, 8.027, -2.838], [0.0, 8.027, -1.419], [0.0, 0.0, -1.419], [0.0, 4.013, -1.419], [4.013, 8.027, -1.419], [4.013, 0.0, -1.419], [4.013, 4.013, -1.419], [0.0, 10.033, 0.0], [0.0, 2.007, 0.0], [0.0, 6.02, 0.0], [4.013, 10.033, 0.0], [4.013, 2.007, 0.0], [4.013, 6.02, 0.0], [2.007, 6.02, 1.419], [2.007, 10.033, 1.419], [2.007, 2.007, 1.419], [6.02, 6.02, 1.419], [6.02, 10.033, 1.419], [6.02, 2.007, 1.419], [2.007, 8.027, 2.838], [2.007, 12.04, 2.838], [2.007, 4.013, 2.838], [6.02, 8.027, 2.838], [6.02, 12.04, 2.838], [6.02, 4.013, 2.838], [4.013, 4.013, 4.257], [4.013, 8.027, 4.257], [4.013, 0.0, 4.257], [8.027, 4.013, 4.257], [8.027, 8.027, 4.257], [8.027, 0.0, 4.257], [3.94, 6.021, 5.744], [4.123, 10.002, 5.686], [4.002, 2.052, 5.694], [7.918, 6.023, 5.789], [8.271, 10.026, 5.678], [7.747, 2.01, 5.645], [6.272, 10.465, 6.994], [1.843, 2.326, 6.848], [1.916, 6.701, 7.111], [5.851, 5.414, 7.214], [2.154, 9.289, 7.121], [5.612, 2.781, 7.478], [7.278, 0.721, 7.947], [4.639, 9.107, 8.541], [7.222, 7.994, 8.662], [1.938, 0.784, 8.731], [4.662, 11.964, 8.656], [1.998, 3.96, 8.767], [5.201, 6.397, 9.536], [2.393, 10.174, 9.629], [1.436, 6.557, 9.594], [-0.23, 2.487, 9.727], [6.858, 10.551, 9.639], [4.191, 2.713, 9.658], [3.309, 0.456, 10.813], [4.607, 10.479, 10.852], [5.968, 8.466, 10.89], [0.653, 4.486, 10.879], [7.345, 6.455, 10.947], [3.346, 7.954, 10.94], [1.997, 2.439, 10.954], [0.665, 12.002, 10.904], [3.302, 4.952, 10.972], [5.948, 0.896, 10.928], [6.047, 4.066, 11.04], [0.569, 8.899, 11.008], [2.635, 10.478, 12.167], [5.332, 6.494, 12.164], [1.322, 6.444, 12.192], [6.636, 10.473, 12.17], [3.998, 2.456, 12.173], [-0.023, 2.434, 12.203], [4.636, 8.988, 13.414], [1.973, 0.945, 13.408], [4.645, 11.967, 13.391], [7.345, 4.974, 13.447], [3.323, 6.462, 13.431], [1.991, 3.937, 13.444], [0.63, 10.474, 13.416], [7.318, 7.951, 13.449], [1.967, 8.461, 13.438], [5.989, 2.447, 13.424], [7.326, 0.437, 13.415], [4.659, 4.469, 13.448], [1.314, 6.46, 14.703], [3.992, 2.44, 14.686], [6.66, 10.477, 14.68], [5.319, 6.464, 14.696], [-0.033, 2.442, 14.7], [2.634, 10.47, 14.677], [0.628, 8.976, 15.94], [3.31, 4.961, 15.94], [5.975, 0.94, 15.924], [5.982, 8.471, 15.937], [0.642, 4.454, 15.946], [3.31, 0.434, 15.927], [3.32, 7.965, 15.938], [6.0, 3.947, 15.941], [0.645, 11.972, 15.931], [7.328, 6.463, 15.951], [1.979, 2.441, 15.939], [4.646, 10.473, 15.928], [5.321, 6.463, 17.199], [-0.03, 2.442, 17.191], [2.641, 10.47, 17.188], [1.31, 6.466, 17.202], [3.981, 2.442, 17.191], [6.654, 10.472, 17.188], [4.639, 8.972, 18.451], [7.322, 4.963, 18.442], [1.962, 0.936, 18.448], [1.974, 8.474, 18.458], [4.648, 4.455, 18.443], [7.322, 0.43, 18.439], [7.337, 7.971, 18.452], [1.987, 3.954, 18.449], [4.651, 11.965, 18.439], [3.311, 6.463, 18.454], [5.986, 2.441, 18.437], [0.638, 10.475, 18.452], [1.303, 6.472, 19.699], [3.97, 2.442, 19.68], [6.653, 10.473, 19.691], [5.321, 6.459, 19.686], [-0.024, 2.443, 19.68], [2.649, 10.467, 19.709]]}, "structure_relaxed_in_r2scan": {"lattice_angstrom": [[8.027, 0.0, 0.0], [0.0, 12.04, 0.0], [1.825, 0.356, 34.673]], "species": ["Cr", "Nb", "Nb", "Cr", "Cr", "Cr", "Cr", "Cr", "Nb", "Nb", "Nb", "Nb", "Cr", "Cr", "Cr", "Cr", "Cr", "Cr", "Cr", "Nb", "Nb", "Nb", "Nb", "Nb", "Nb", "Cr", "Cr", "Cr", "Cr", "Cr", "Ge", "Ge", "Ge", "Ge", "Ge", "Ge", "Ge", "Ge", "Ge", "Ge", "Nb", "Ge", "Ge", "Ge", "Ge", "Ge", "Ge", "Ge", "Ge", "Ge", "Ge", "Ge", "Ge", "Ge", "Ge", "Ge", "Ge", "Ge", "Ge", "Ge", "Ge", "Ge", "Ge", "Ge", "Ge", "Ge", "Ge", "Ge", "Ge", "Ge", "Ge", "Ge", "Ge", "Ge", "Ge", "Ge", "Ge", "Ge", "Ge", "Ge", "Ge", "Ge", "Ge", "Ge", "Ge", "Ge", "Ge", "Ge", "Ge", "Ge", "Ge", "Ge", "Ge", "Ge", "Ge", "Ge", "Ge", "Ge", "Ge", "Ge", "Ge", "Ge", "Ge", "Ge", "Ge", "Ge", "Ge", "Ge", "Ge", "Nb", "Nb", "Ge", "Ge", "Ge", "Ge", "Ge", "Ge", "Ge", "Ge", "Ge", "Ge", "Cr", "Cr", "Cr", "Cr", "Cr", "Nb", "Cr", "Nb", "Nb", "Nb", "Nb", "Nb", "Cr", "Cr", "Cr", "Cr", "Cr", "Cr", "Nb", "Nb", "Nb", "Nb", "Cr", "Nb", "Cr", "Nb", "Cr", "Cr", "Cr", "Cr", "Cr", "Cr", "Cr", "Cr", "Cr", "Cr", "Nb", "Nb", "Nb", "Cr", "Cr", "Cr", "Nb", "Nb", "Nb", "Cr", "Cr", "Cr", "Cr", "Cr", "Cr", "Cr", "Cr", "Cr", "Nb", "Nb", "Nb", "Cr", "Cr", "Cr", "Nb", "Nb", "Nb", "Cr", "Cr", "Cr", "Cr", "Cr", "Cr", "Cr", "Cr", "Cr"], "cartesian_positions_angstrom": [[4.179, 8.116, -13.712], [4.173, 0.579, -13.722], [4.156, 3.601, -13.727], [0.157, 2.103, -13.73], [6.824, 4.158, -13.713], [1.52, 0.046, -13.708], [5.499, 6.126, -13.702], [2.84, 10.108, -13.69], [1.479, 7.598, -13.656], [6.863, 8.637, -13.671], [6.841, 11.59, -13.708], [1.5, 4.653, -13.677], [2.124, 2.063, -12.517], [6.216, 2.107, -12.553], [3.492, 6.08, -12.456], [4.836, 10.168, -12.45], [7.545, 6.135, -12.389], [0.795, 10.118, -12.386], [4.165, 2.091, -11.392], [5.562, 7.68, -11.268], [2.799, 8.552, -11.284], [0.208, 3.702, -11.338], [8.155, 0.525, -11.351], [5.45, 4.518, -11.196], [2.892, 11.702, -11.147], [5.458, 0.06, -11.113], [2.894, 4.144, -11.162], [0.164, 8.089, -11.158], [1.489, 6.115, -10.917], [6.886, 10.135, -11.031], [6.463, 2.19, -10.06], [1.905, 2.042, -10.009], [3.814, 6.22, -9.961], [7.278, 6.061, -9.876], [1.02, 10.12, -9.87], [4.578, 9.954, -9.935], [1.904, 7.84, -8.756], [6.182, 11.837, -8.773], [1.844, 4.396, -8.791], [6.161, 8.208, -8.673], [4.202, 1.909, -8.867], [2.115, -0.048, -8.482], [5.95, 4.178, -8.482], [4.026, 7.996, -7.276], [3.843, 4.102, -7.118], [4.172, 11.937, -7.018], [8.006, 4.048, -7.125], [0.043, 8.065, -7.104], [8.06, 0.037, -7.135], [4.008, 2.015, -5.692], [4.005, 6.093, -5.675], [4.01, 9.904, -5.669], [0.003, 2.035, -5.697], [-0.006, 6.044, -5.686], [0.021, 10.07, -5.691], [6.02, 10.033, -4.257], [6.02, 2.007, -4.257], [6.02, 6.02, -4.257], [2.007, 10.033, -4.257], [2.007, 2.007, -4.257], [2.007, 6.02, -4.257], [6.02, 12.04, -2.838], [6.02, 4.013, -2.838], [6.02, 8.027, -2.838], [2.007, 12.04, -2.838], [2.007, 4.013, -2.838], [2.007, 8.027, -2.838], [0.0, 8.027, -1.419], [0.0, 0.0, -1.419], [0.0, 4.013, -1.419], [4.013, 8.027, -1.419], [4.013, 0.0, -1.419], [4.013, 4.013, -1.419], [0.0, 10.033, 0.0], [0.0, 2.007, 0.0], [0.0, 6.02, 0.0], [4.013, 10.033, 0.0], [4.013, 2.007, 0.0], [4.013, 6.02, 0.0], [2.007, 6.02, 1.419], [2.007, 10.033, 1.419], [2.007, 2.007, 1.419], [6.02, 6.02, 1.419], [6.02, 10.033, 1.419], [6.02, 2.007, 1.419], [2.007, 8.027, 2.838], [2.007, 12.04, 2.838], [2.007, 4.013, 2.838], [6.02, 8.027, 2.838], [6.02, 12.04, 2.838], [6.02, 4.013, 2.838], [4.013, 4.013, 4.257], [4.013, 8.027, 4.257], [4.013, 0.0, 4.257], [8.027, 4.013, 4.257], [8.027, 8.027, 4.257], [8.027, 0.0, 4.257], [3.973, 6.024, 5.742], [4.093, 9.996, 5.668], [4.023, 2.05, 5.689], [7.929, 6.027, 5.775], [8.235, 10.024, 5.676], [7.746, 2.003, 5.65], [6.217, 10.505, 6.986], [1.856, 2.317, 6.858], [1.934, 6.716, 7.082], [5.885, 5.406, 7.218], [2.143, 9.341, 7.087], [5.64, 2.745, 7.481], [7.314, 0.691, 7.986], [4.618, 9.046, 8.516], [7.18, 8.02, 8.736], [1.938, 0.75, 8.745], [4.69, 11.918, 8.709], [2.05, 3.954, 8.769], [5.154, 6.366, 9.53], [2.384, 10.132, 9.593], [1.4, 6.52, 9.532], [-0.283, 2.526, 9.706], [6.841, 10.552, 9.636], [4.236, 2.75, 9.641], [3.352, 0.461, 10.799], [4.573, 10.455, 10.876], [5.903, 8.48, 10.888], [0.638, 4.478, 10.858], [7.346, 6.468, 10.959], [3.319, 7.932, 10.949], [2.014, 2.401, 10.936], [0.664, 12.002, 10.9], [3.285, 4.938, 10.994], [5.973, 0.888, 10.924], [6.034, 4.066, 11.119], [0.564, 8.914, 11.038], [2.619, 10.469, 12.175], [5.301, 6.499, 12.166], [1.284, 6.46, 12.159], [6.617, 10.48, 12.164], [3.981, 2.439, 12.167], [-0.016, 2.445, 12.208], [4.64, 8.981, 13.401], [1.986, 0.951, 13.382], [4.644, 11.961, 13.382], [7.355, 4.991, 13.465], [3.308, 6.464, 13.435], [1.977, 3.942, 13.414], [0.623, 10.487, 13.432], [7.292, 7.971, 13.44], [1.966, 8.473, 13.431], [5.999, 2.442, 13.438], [7.333, 0.444, 13.408], [4.652, 4.462, 13.46], [1.315, 6.477, 14.682], [3.989, 2.455, 14.685], [6.665, 10.485, 14.667], [5.313, 6.469, 14.695], [-0.025, 2.452, 14.7], [2.655, 10.474, 14.675], [0.635, 8.988, 15.939], [3.319, 4.962, 15.941], [5.982, 0.938, 15.924], [5.984, 8.472, 15.946], [0.652, 4.473, 15.948], [3.318, 0.44, 15.926], [3.309, 7.968, 15.94], [6.007, 3.954, 15.948], [0.65, 11.987, 15.919], [7.336, 6.474, 15.955], [1.983, 2.453, 15.94], [4.65, 10.478, 15.931], [5.32, 6.464, 17.212], [-0.022, 2.454, 17.197], [2.644, 10.48, 17.195], [1.316, 6.477, 17.215], [3.985, 2.448, 17.192], [6.656, 10.471, 17.189], [4.644, 8.968, 18.468], [7.335, 4.965, 18.462], [1.977, 0.95, 18.452], [1.975, 8.477, 18.475], [4.658, 4.467, 18.45], [7.329, 0.427, 18.445], [7.337, 7.975, 18.468], [1.991, 3.968, 18.466], [4.653, 11.971, 18.453], [3.315, 6.472, 18.473], [5.992, 2.445, 18.428], [0.645, 10.477, 18.455], [1.301, 6.475, 19.743], [3.985, 2.463, 19.694], [6.661, 10.461, 19.71], [5.326, 6.477, 19.715], [-0.027, 2.442, 19.691], [2.665, 10.473, 19.736]]}}], "notes_on_the_results": {"notes": ["at electron barriers under 0.28 eV the Fermi level is inside r²SCAN's own conduction band, whose electrons may hold the barrier up", "at hole barriers under 0.02 eV the Fermi level is inside r²SCAN's own valence band, whose holes may hold the barrier up", "in all of its cells the two crystals have mixed, so the interface isn't abrupt: the barrier there is that of the mixed layer found, and not of the contact's own crystal and face, and the interface energy includes the heat of that reaction, as far as this thin cell and short search let it go"]}, "run_times": ["structure search with the learned potential PET-MAD, 2 runs (179 to 193 atoms): 867 to 963 s each on 16 vCPUs (AMD EPYC, Intel Xeon).", "r²SCAN relaxation in our DFT code (179 atoms): 580 s on 16 vCPUs (Intel Xeon).", "r²SCAN single point in our DFT code (179 atoms): 236 s on 60 vCPUs (AMD EPYC).", "r²SCAN relaxation in our DFT code (193 atoms): 308 s on 60 vCPUs (AMD EPYC).", "r²SCAN single point in our DFT code (193 atoms): 144 s on 60 vCPUs (AMD EPYC)."]}